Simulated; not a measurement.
{"formula": "RbSO3F", "space_group": "Pnma", "property": "refractive index and optical absorption", "method": {"name": "r²SCAN by independent particles, moved to HSE06's gap, without excitons, local fields, phonons or spin–orbit coupling", "program": "dft", "known_error": "In our tests on 54 crystals with direct gaps over 1.2 eV, it missed the refractive index measured below the gap by 3% on average, while Abbe numbers were about a quarter too high, and absorption near the edge was often only half the measured."}, "notes": ["The onsets share the error of HSE06's gap. In our tests on 19 crystals other than halides to which it gave over 6 eV, HSE06 missed the measured gap, mostly an edge of absorption, by 0.65 eV on average, and was usually too narrow.", "The remaining notes are on the crystal's structure and ground state.", "The gap in r²SCAN is typically 20 to 30% too narrow, by our tests."], "structure": {"cell": {"a": 8.881, "b": 6.045, "c": 7.5}, "sites": [["Rb", "4c", 0.179, 0.25, 0.1636], ["S", "4c", 0.0579, 0.25, 0.7038], ["O", "4c", 0.4295, 0.25, 0.9128], ["O", "8d", 0.0826, 0.0488, 0.8039], ["F", "4c", 0.1996, 0.25, 0.5665]], "relaxed_in": "r²SCAN", "starting_structure": "a calculated one from the Materials Project"}, "values": {"refractive_index_at_long_wavelengths": 1.49, "electronic_permittivity": 2.23, "refractive_index_at_589_nm": 1.5, "refractive_index_at_589_nm_by_polarisation": {"along a": 1.49, "along b": 1.51, "along c": 1.5}, "birefringence_at_long_wavelengths": 0.02, "birefringence_at_589_nm": 0.021, "abbe_number": 88, "onset_of_direct_absorption_at_1_per_μm_eV": 8.73, "onset_above_band_gap_eV": 1.38, "onset_of_direct_absorption_at_10_per_μm_eV": 9.81, "direct_absorption_at_589_nm_per_μm": 0, "efficiency_of_an_ideal_solar_cell_0.5_μm_thick_by_direct_absorption_percent": 0.0}, "ground_state": {"method": "r²SCAN", "program": "dft", "energy_above_hull_meV_per_atom": 0, "magnetic_order": "none"}, "notes_on_the_results": {"notes": ["Every transition is moved up by 1.17 eV, which makes the least direct gap 7.35 eV, as in HSE06. That is also its band gap.", "The transition across r²SCAN's least direct gap, at Γ, is forbidden or nearly so: its Kane energy 2|p|²/m is under 0.01 eV. The first transition at that point whose mean Kane energy is 1 eV or more lies 2.04 eV higher.", "Direct absorption that is under 1 per μm, but can still matter in a thick piece, begins at the least direct gap of 7.35 eV.", "Some polarisation reaches 1 per μm at 8.56 eV, and at 8.84 eV all of them do, a spread of 0.28 eV. By axis, it is first reached at 8.84 eV along a, 8.56 eV along b and 8.75 eV along c.", "Up to 14 eV, the mean ε₂, smoothed by 0.1 eV, has peaks of 2.4 at 10.5 eV, 2.6 at 11.8 eV and 1.9 at 13.6 eV."]}, "run_times": {"this_property": ["HSE06 single point with band energies (24 atoms, 3×3×3 k-mesh, bands at 7 k-points): 20 s on 16 vCPUs (AMD EPYC).", "r²SCAN single point with independent-particle optics (24 atoms, 48 k-points, 24-point k-mesh for the optics, 168 bands, k·p interpolation between the k-points): 64 s on 4 vCPUs (AMD EPYC).", "r²SCAN single point with independent-particle optics (24 atoms, 48 k-points, 1 k-point for the optics, 55 empty bands): 29 s on 4 vCPUs (AMD EPYC).", "Together these used 12 vCPU-minutes."]}}